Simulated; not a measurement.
{"formula": "Ir2CrGe", "space_group": "I4/mmm", "property": "plasma frequency and Fermi velocity", "method": {"name": "r²SCAN", "program": "The DFT code and BoltzTraP2 26.3.1", "known_error": "In our tests on 28 metals, its plasma frequencies missed the measured ones by 13% in the median and were mostly too high, most of all in the magnets Fe and FeSn, at 1.7 and 2.6 times the measured."}, "notes": ["BoltzTraP2 interpolated the bands from 1092 irreducible k-points. The sums over the Fermi surface are at 300 K, without spin–orbit coupling. The plasma frequency is Drude's, unscreened. All electrons are taken to have one mean free path λ, which isn't calculated. Correlations that make electrons heavier are left out.", "These are the figures of the magnetic order that is given, and can change much with that order.", "The remaining notes are on the crystal's structure and ground state.", "r²SCAN puts the magnetic metals Cr, Fe and Co too low in energy beside many of their compounds, so one that has been made can seem unstable, most of all where that element is among its competing phases.", "r²SCAN can give a metal moments that are too large, or that the real one lacks, and can choose the wrong order."], "structure": {"cell": {"a": 3.943, "c": 7.12}, "sites": [["Ir", "4d", 0, 0.5, 0.25], ["Cr", "2a", 0, 0, 0], ["Ge", "2b", 0, 0, 0.5]], "relaxed_in": "r²SCAN", "starting_structure": "a calculated one from the Alexandria database"}, "values": {"plasma_frequency_eV": 2.67, "rms_fermi_velocity_1e5_m_per_s": 3.63, "resistivity_times_mean_free_path_1e-16_ohm_m2": 27.2, "lowest_plasma_frequency_eV": 2.48, "highest_plasma_frequency_eV": 3.02, "resistivity_times_mean_free_path_along_best_axis_1e-16_ohm_m2": 22.6, "resistivity_times_mean_free_path_along_worst_axis_1e-16_ohm_m2": 30.3}, "ground_state": {"method": "r²SCAN", "program": "dft", "energy_above_hull_meV_per_atom": 12, "magnetic_order": "antiferromagnetic"}, "notes_on_the_results": {"notes": ["The plasma frequency is 2.48 eV in the ab plane and 3.02 along c, with a root mean square of 2.67. On their own k-mesh, these sums have 0.29 states per eV and atom at the Fermi level.", "The resistivity times λ is 30.3 × 10⁻¹⁶ Ω m² in the ab plane and 22.6 along c, with a harmonic mean of 27.2."]}, "run_times": {"this_property": ["r²SCAN single point with band energies, 8 runs (8 atoms, 810 k-points, spin-polarised): from 10 s (bands at 75 k-points) to 23 s (bands at 546 k-points) on 16 vCPUs, summing to 2.3 min.", "BoltzTraP2, band interpolation and Boltzmann transport, 4 runs (8 atoms, 14 bands): from 6 s (75 irreducible k-points) to 16 s (1,092 irreducible k-points) on 4 vCPUs (AMD EPYC), summing to 40 s.", "Together these used 40 vCPU-minutes."]}}